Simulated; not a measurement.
{"film": "amorphous In–Ga oxide (In:Ga = 1:1)", "defect": "one added H", "method": "Plane-wave PAW DFT in VASP 6.6.1, with the potentials In_d, Ga_d_GW, Zn, O and H, at 450 eV, in a periodic amorphous cell of about 72 metal atoms, made self-consistent at the one k-point (¼, ¼, ¼). Each run begins with a rough one in PBEsol, which in a charged cell gives a BRMIX warning, as it starts from neutral atoms. Every run is a single point at a structure that r²SCAN relaxed in our DFT code, in a cell that a learned potential had quenched. A defect's structure is a minimum from a search about one site. It needn't be the lowest there, nor its charge the stable one. The cell has one defect for about 100 O, and a uniform background cancels any charge. Its O are matched to the perfect film's by the least movement, which also names any vacant site, and a distance from the defect is from the nearest of that site and its H. r²SCAN and LAK are meta-GGAs, and HSE06 is a screened hybrid. A shift is a core electron's binding energy, as XPS sees it, less its element's mean in the perfect cell. An initial-state shift has no hole, and is that of the depth of r²SCAN's 1s level, for the metals too. A shift with the hole comes from the cost in total energy of taking an electron from one atom's O 1s, In 3d, Ga 2p or Zn 2p shell and out of the cell, while the valence electrons relax, without spin, and the atoms and the other core electrons are held. That cost less the 1s level's depth is set against its mean over eight O, or two atoms of that metal, drawn at random from the perfect cell, and the difference is added to the initial-state shift. A defect's cell is aligned with the perfect one on the levels of the half of the atoms that lie furthest from the defect. The atoms described are any hydroxyl's O, the nearest metal to any H on metal and, where electrons are trapped, the nearby metal or pair of metals whose spheres gain most s electrons in r²SCAN. Beside an H, those must also match the metals that hold the electrons in our DFT code. If that leaves no O or no metal, the most changed one is added, which is that within 4 Å whose 1s level the defect moves most, up or down. In, Ga and Zn count as bonded to O within 2.65, 2.35 and 2.5 Å, and to H within 2.45, 2.2 and 2.25, and H to O within 1.3.", "film's_making": "The film is modelled by 8 cubic, periodic and stoichiometric cells of 180 atoms, with no surface and no hydrogen of their own. A learned potential cooled each from a melt, at 10 K/ps from 1,900 to 700 K, at no pressure. r²SCAN relaxed the cells to zero pressure, though a cube keeps a shear stress of about 1 GPa, and aged them: it put a vacancy (neutral, and +2) or a proton at each O, or a hydride beside each metal atom, relaxed, undid that and relaxed again, and kept any form that was over 0.04 eV lower with no O–O or metal–metal bond. A wider search can still find lower ones. A sputtered or ALD film isn't made so, and its structure may differ.", "known_errors": "An initial-state shift can have the wrong sign beside a defect: in our first 450 or so defects, r²SCAN's hole added 0.4 to 1.0 eV at a hydroxyl, and took 0.3 to 1.0 eV from a metal with trapped electrons, 0.2 ± 0.1 from a hydride's metal and 0.1 ± 0.2 from an O beside a vacancy. Beside a charged defect that was alone, with no free carriers, the shifts would be roughly 0.2 eV higher for each positive charge and lower for each negative one, which can be 100% of them, and that isn't added. The few drawn atoms leave the zero of the shifts with a hole unsure by about 0.04 eV, or 8% of a shift of 0.5 eV. In five defects' cells, a cutoff of 600 eV or four k-points moved r²SCAN's shifts by at most 0.01 eV, or 2% of their mean size. Between gases, such shifts were within about 5% of those of PySCF with all electrons, though each metal had only two or three gases. No larger cell was tried, and no second code has repeated a film.", "lab_check": "Against hydroxyls' measured O 1s shifts in eight crystalline hydroxides and oxyhydroxides, r²SCAN's were 14% (0.16 eV) off on average, mostly too small, which passes our bar of 25%. LAK's and HSE06's were 12% off. In amorphous InGaZnO₄, ZnGa₂O₄ and ZnAl₂O₄, seven separations of O 1s from a metal's line, less the same in that metal's own oxide, were 92% (0.23 eV) off in r²SCAN, which misses that bar, though the sources themselves scatter by 0.1 to 0.3 eV. The shifts of metal–metal bonds in GaSe and InSe had the right sign and were 33% too small, but are too few for a test. No shift at a vacancy or a hydride was checked.", "series": "XPS shifts: added H atoms in amorphous In–Ga oxide (In:Ga = 1:1)", "cell": {"name": "cell 5, site 122", "atoms_with_no_defect": "In36 Ga36 O108", "side_Å": 13.21, "film's_density_g/cm³": 6.02}, "charge": "+1", "hydrogen_is": "a hydroxyl", "atoms_within_4_Å_of_the_defect_or_described_below,_by_their_numbers_in_this_cell,_xyz_in_Å": "H 180: 0.00 0.00 0.00; O 86: -0.96 -0.16 -0.04; O 174: 1.51 1.16 0.66; O 80: 0.47 0.88 -2.16; O 126: 1.92 -1.24 -1.09; In 11: -1.50 1.32 -1.55; Ga 66: -1.63 -1.78 -1.19; In 18: -1.81 0.34 2.02; In 21: 2.40 0.83 -1.21; Ga 47: 0.43 2.68 0.92; O 76: -1.00 -1.49 2.39; Ga 54: 1.91 0.45 2.28; O 179: -0.13 1.71 2.48; O 82: -0.94 2.90 -0.27; O 122: -0.36 -3.02 -0.36; In 32: 1.59 -2.61 0.48; O 112: 2.82 -1.09 1.48; O 141: -2.43 -0.52 -2.33; O 81: -2.99 -1.71 0.09; Ga 42: 1.91 -1.81 -2.80; O 78: 2.17 2.97 -1.22; O 156: -3.01 1.95 1.57; O 109: 1.43 -0.68 3.64", "atoms": [{"line": "O 1s of atom 86", "is": "a hydroxyl's O", "neighbours_(and_how_many_O_each_metal_has)": "Ga at 2.10 Å (5 O), In at 2.19 Å (6 O), In at 2.28 Å (6 O); H at 0.975 Å", "from_the_defect_Å": 0.98, "in_the_perfect_film": "Ga at 1.91 Å (5 O), In at 2.09 Å (6 O), In at 2.11 Å (5 O)", "moved_from_there_Å": 0.17, "initial-state_shift_in_r²SCAN_eV": 0.68, "of_which_the_change_from_the_perfect_film_eV": 1.53, "shift_with_the_hole_eV": {"r²SCAN": 1.31, "LAK": 1.42, "HSE06": 1.3}}, {"line": "In 3d of atom 11", "is": "the most changed metal within 4 Å", "neighbours": "O at 2.10, 2.11, 2.17, 2.18, 2.19 and 2.21 Å; nearest metal Ga at 3.12 Å", "from_the_defect_Å": 2.53, "in_the_perfect_film": "O at 2.09, 2.10, 2.13, 2.14, 2.26 and 2.28 Å; nearest metal Ga at 2.99 Å", "moved_from_there_Å": 0.14, "initial-state_shift_in_r²SCAN_eV": -0.39, "of_which_the_change_from_the_perfect_film_eV": 0.41, "shift_with_the_hole_eV": {"r²SCAN": -0.32, "LAK": -0.33, "HSE06": -0.31}}], "other_atoms_within_4_Å": {"columns": "the atom (and its neighbours), its distance from the defect in Å, its initial-state shift in r²SCAN, and the change in that from the perfect film, in eV", "rows": ["O 174 (InGa2) 2.02 -0.07 0.26", "O 80 (In3) 2.38 -1.07 0.13", "O 126 (In2Ga) 2.53 -0.21 0.00", "Ga 66 (5 O) 2.69 0.18 0.31", "In 18 (6 O, was 5 O) 2.74 0.00 0.10", "In 21 (6 O) 2.82 -0.46 0.14", "Ga 47 (4 O) 2.87 -0.42 -0.02", "O 76 (In3) 2.99 -0.33 0.03", "Ga 54 (4 O, was 5 O) 3.01 -0.16 0.14", "O 179 (In2Ga, was In2Ga2) 3.01 -0.10 -0.20", "O 82 (In2Ga) 3.06 -0.34 0.08", "O 122 (InGa2, was In2Ga2) 3.06 0.29 0.01", "In 32 (5 O) 3.09 0.40 0.03", "O 112 (In3Ga) 3.37 -0.07 0.05", "O 141 (InGa2) 3.41 -0.24 0.24", "O 81 (InGa2) 3.45 -0.02 0.01", "Ga 42 (4 O) 3.84 -0.18 0.13", "O 78 (In2Ga) 3.88 -0.84 0.00", "O 156 (In2Ga) 3.92 -0.50 0.06", "O 109 (In3Ga) 3.97 -0.32 0.03"]}, "initial-state_shifts_in_r²SCAN_of_the_cell's_107_O_other_than_a_hydroxyl's": {"mean_change_from_the_perfect_film_of_the_13_within_4_Å_eV": 0.05, "greatest_eV": {"here": 0.96, "at_the_same_sites_in_the_perfect_film": 0.98}, "number_over_+0.8_eV": {"here": 2, "at_the_same_sites_in_the_perfect_film": 2}}, "rough_addition_to_the_shifts_beside_the_defect_if_it_were_alone,_with_no_background_or_free_carriers,_as_a_point_charge_in_the_film's_calculated_static_permittivity_eV": 0.2, "mean_seconds_for_one_hole_on_16_vCPUs,_with_the_last_two_starting_from_r²SCAN's_orbitals": {"the start in PBEsol": 318, "r²SCAN": 508, "LAK": 698, "HSE06": 3470}, "run_times": ["r²SCAN ground state, with core levels and field gradients, in VASP, 2 runs (180 to 181 atoms): 792 to 824 s each on 16 vCPUs (AMD EPYC, Intel Xeon).", "single points with a core hole in r²SCAN, then LAK, then HSE06, in VASP, 2 runs (181 atoms): 4,729 to 5,260 s each on 16 vCPUs (AMD EPYC).", "LAK ground state, with core levels and field gradients, in VASP (181 atoms): 735 s on 16 vCPUs (Intel Xeon).", "HSE06 ground state, with core levels and field gradients, in VASP (181 atoms): 2,862 s on 16 vCPUs (Intel Xeon)."]}